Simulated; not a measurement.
{"formula": "HfO2", "space_group": "P2_1/c", "property": "relaxed structure and ground state", "method": {"name": "vdW-DF3-opt2", "program": "VASP 6.6.1", "in_general": "The crystal is relaxed with density functional theory in VASP, a plane-wave PAW code, using vdW-DF3-opt2, a nonlocal van der Waals functional, with spin. DFT starts from a learned potential's guess (PET-MAD or PET-OMat) where that lies near the starting structure, and from the starting structure too where the guess goes far. A few collinear magnetic orders are tried wherever a moment survives, and the relaxation keeps the starting symmetry unless such an order lowers it. All this is at 0 K, for perfectly ordered crystals, without zero-point energy, spin–orbit coupling or a Hubbard U. VASP gives the energies, forces and stresses, and our own optimiser moves the atoms and the cell, with the stress corrected for the finite cutoff."}, "structure": {"cell": {"a": 5.109, "b": 5.199, "c": 5.28, "beta": 99.41}, "sites": [["Hf", "4e", 0.2229, 0.0421, 0.292], ["O", "4e", 0.0536, 0.7414, 0.519], ["O", "4e", 0.4266, 0.1594, 0.6619]], "relaxed_in": "vdW-DF3-opt2", "starting_structure": "a measured one from the Crystallography Open Database", "before_relaxation": {"space_group": "P2_1/c", "cell": {"a": 5.118, "b": 5.186, "c": 5.284, "beta": 99.35}, "sites": [["Hf", "4e", 0.2245, 0.0397, 0.292], ["O", "4e", 0.0513, 0.7419, 0.5199], ["O", "4e", 0.4258, 0.1684, 0.6533]]}}, "values": {"volume_Å3_per_atom": 11.53, "density_g_per_cm3": 10.1, "formation_energy_eV_per_atom": -3.728, "band_gap_eV": 3.97, "least_direct_gap_eV": 4.05, "magnetic_order": "none"}, "measured": ["Measured at an unlisted temperature: a = 5.118 Å, b = 5.186 Å, c = 5.284 Å and β = 99.35° (Journal of Solid State Chemistry 179, 512, 2006; COD 1528988). The relaxed volume is the same. In the measured cell, the relaxed fractional coordinates put every atom within 0.07 Å of its measured place."], "notes_on_the_results": {"notes": ["Relaxed HfO₂: space group P2_1/c, 12 atoms in the primitive cell, 11.53 Å³ per atom, 10.10 g/cm³", "Neighbours: Hf has 7 O at 2.05 to 2.24 Å. O1 has 4 Hf at 2.14 to 2.24 Å. O2 has 3 Hf (2 at 2.05 and 1 at 2.15 Å). The shortest Hf–Hf distance is 3.32 Å.", "Formation energy: −3.728 eV per atom, from hcp Hf (space group P6_3/mmc) and O₂ molecules.", "Magnetism: no moments survive from a start with parallel spins.", "Band gap (vdW-DF3-opt2): 3.97 eV, indirect, from Γ to the zone-boundary point k = (0.5, 0, 0). The least direct gap is 4.05 eV, at a point near k = (0.46, 0, 0.13). Here k is in the reciprocal axes of the conventional cell."]}, "run_times": {"this_calculation": ["VASP, vdW-DF3-opt2 single point, 2 runs (12 atoms): 2.0 min (144 k-points) and 2.0 min (36 k-points, spin-polarised, light settings) on 16 vCPUs (AMD EPYC).", "The learned potential PET-OMat, finite-difference Hessian to precondition DFT's relaxation (12 atoms): 11 s on 4 vCPUs (AMD EPYC).", "VASP, vdW-DF3-opt2 relaxation (12 atoms, 36 k-points, 5 steps): 2.9 min on 16 vCPUs (Intel Xeon).", "VASP, vdW-DF3-opt2 single point with band energies (12 atoms, 72 k-points, bands at 179 k-points): 2.4 min on 16 vCPUs (AMD EPYC).", "Together these used 2.5 vCPU-hours."]}}